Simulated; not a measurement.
{"material": "amorphous SiO₂/largely crystalline HfO₂ with an oxide layer of 50% Ga and 50% Y", "family": "dipole layers between amorphous silica and largely crystalline hafnia", "design": {"dopant": "Ga", "codopant": "Y", "share": 50}, "added_cations_1e14_per_cm2": {"Ga": 3.63, "Y": 3.63}, "method": "Learned potentials made this structure. NEP89 quenched the two films, and PET-MAD relaxed them, and then, with every mass set to 25 u, melted the middle of the stack at 5000 K, held it at 3200 K for 4.5 ps, cooled it to 1400 K in 9 ps and then to 100 K, and relaxed it. r²SCAN at 500 eV (PAW, Γ point, dipole correction) then relaxed it for up to 12 steps, towards 0.12 eV/Å. Atoms tagged 0 stayed where the potentials put them, and those tagged 2 moved as one body. The undoped stacks' and crystalline oxides' values were calculated beforehand in the DFT code, with the same PAW files. A threshold shift is the vacuum step of a blank, which is the same stack with a layer of HfO₂, less this stack's.", "check_against_measurements": "This method missed its check: for six elements, differences between mean shifts were 0.32 V off, where 0.25 was allowed and predicting no change gives 0.44. That supports a large change's direction, and not its size. The other quantities are unchecked. No measured shift was compared for Ga. Measured with Y alone, in other stacks: −0.14 V for 0.1 nm of its oxide, and −0.22 V for 0.7 nm (Zheng et al., IEEE Transactions on Electron Devices, 2022).", "limits": "There is no silicon channel, gate metal or fixed charge, and the layer was put at the interface by hand. The potentials have no explicit long-range electrostatics. PET-MAD's energies favour large dipoles more than r²SCAN's do, so it probably exaggerates differences between layers. The slab's free faces can set its gap. The melt's height is fixed by an assumed volume for each oxide, which the added thickness mostly repeats.", "note": "This is one small glass. Its step scatters from glass to glass by 0.6 to 1.2 V, depending on the layer, so only the mean of many is a prediction. A state's shares are as the DFT code divides it among the atoms, and another division would give other shares.", "zero_of_the_shifts": "The blank only adds HfO₂ to HfO₂, which should shift nothing, yet its vacuum step lies 0.26 ± 0.05 V from that of the stack with no layer, for an unknown cause. So the zero of these shifts is unsure by about that much, and those from the blank were mostly more negative than the measured ones. This layer's mean shift is negative from the blank and positive from the stack with no layer, so the calculation doesn't show which way it moves a threshold.", "threshold_shift_of_all_cells_V": {"mean": -0.249, "standard_error": 0.071, "cells": 126, "mean_from_the_stack_with_no_layer": 0.009}, "r2SCAN": {"vacuum_step_hafnia_less_silica_eV": -0.999, "slab_gap_eV": 4.028, "highest_filled_state_shares": {"O": 0.96, "Si": 0.0, "Hf": 0.02, "Ga": 0.01, "Y": 0.01}, "lowest_empty_state_shares": {"O": 0.4, "Si": 0.0, "Hf": 0.57, "Ga": 0.02, "Y": 0.01}, "threshold_shift_V": -0.521, "largest_force_left_eV_per_angstrom": 0.07, "dopants": {"Ga": {"effective_coordination_number": 4.64, "oxygen_bond_angstrom": 1.921, "share_of_its_oxygens_on_Si": 0.5, "share_of_its_oxygens_on_Hf": 0.5}, "Y": {"effective_coordination_number": 5.17, "oxygen_bond_angstrom": 2.244, "share_of_its_oxygens_on_Si": 0.55, "share_of_its_oxygens_on_Hf": 0.5}}, "Si_O_Si_bridges": 40, "oxygens_on_one_Si": 15, "O_O_bonds": 0}, "structure_from_the_learned_potentials": {"cell_angstrom": [10.5, 10.5, 29.0], "elements": "O Si O Si O O O Si O O Si Si O O Si Si O Si O Si O O O O O O Si O O Si Si O Si O O O O O O O O O Si O Si Si Si Si O O O O O O O O Si Si O O O O Si Si O O Si O O O O Si O O Hf O Hf O O O O O O O Hf Hf O Hf O O O O O O O O O O O Hf O Hf O O O Hf Hf O Hf O Hf O O O O Hf O O O O O Hf Hf Hf O Hf O Hf O O O O O Hf Hf O Hf Hf Hf O Hf O Hf O O Ga Ga O O Y O Y O O Y O O O Y O Ga O Ga O", "tags": "10011010111001110001011000111001110010000001100101111000100010110011111012112111111111122212211122222221211122212221212122211111222121122221112211111111111111111111", "positions_angstrom": [[3.982, 1.198, 11.08], [8.084, 5.656, 6.599], [2.458, 1.23, 7.795], [9.663, 1.85, 13.512], [4.293, 6.227, 9.894], [4.621, 7.228, 5.504], [2.384, 2.927, 9.891], [8.967, 0.831, 7.183], [8.75, 8.566, 13.26], [8.094, 4.749, 16.622], [2.425, 1.653, 10.923], [7.81, 8.662, 6.8], [7.625, 8.585, 8.434], [8.391, 6.888, 10.552], [5.804, 10.322, 15.701], [6.268, 8.871, 9.275], [8.011, 5.58, 8.227], [2.859, 3.557, 5.766], [8.404, 7.239, 6.272], [10.028, 9.378, 12.537], [5.014, 1.647, 7.242], [1.788, 7.11, 10.746], [5.23, 6.143, 12.788], [6.356, 9.006, 6.168], [0.539, 3.223, 7.964], [4.599, 8.04, 7.967], [5.254, 2.251, 11.21], [9.244, 4.476, 10.279], [6.051, 8.417, 10.722], [5.016, 5.669, 5.918], [3.93, 6.607, 8.394], [9.775, 9.653, 10.94], [1.237, 7.37, 9.27], [5.694, 1.227, 14.871], [9.648, 1.973, 6.235], [4.716, 5.544, 7.496], [9.505, 2.816, 12.238], [10.43, 6.488, 8.951], [6.643, 5.344, 5.834], [5.637, 10.237, 8.757], [2.336, 6.854, 8.151], [2.965, 3.714, 7.377], [6.07, 1.26, 8.389], [8.116, 5.035, 12.711], [8.038, 8.325, 14.802], [10.417, 3.417, 6.445], [4.815, 8.59, 6.438], [2.023, 1.869, 13.975], [9.85, 0.458, 8.478], [1.346, 0.628, 10.32], [7.39, 6.853, 14.552], [1.892, 2.049, 12.369], [1.356, 8.434, 16.538], [3.967, 4.629, 5.171], [7.546, 1.38, 7.741], [0.984, 8.976, 9.043], [6.695, 2.14, 13.963], [3.644, 0.997, 6.653], [3.87, 9.921, 6.223], [9.304, 4.615, 6.214], [4.694, 3.69, 11.633], [1.226, 3.705, 5.462], [9.01, 5.896, 9.491], [9.366, 4.414, 11.89], [8.76, 9.914, 6.395], [3.258, 1.998, 5.406], [0.185, 10.206, 9.674], [6.925, 9.487, 14.856], [5.987, 2.149, 9.744], [0.254, 5.139, 12.379], [0.452, 2.442, 14.384], [2.073, 2.758, 8.33], [2.736, 5.382, 12.79], [3.222, 9.121, 22.007], [8.524, 3.816, 18.245], [8.488, 7.792, 20.271], [1.47, 8.007, 22.293], [1.474, 7.48, 20.055], [1.543, 6.656, 14.516], [5.268, 5.476, 19.296], [1.43, 2.522, 20.033], [8.199, 5.35, 19.538], [4.861, 2.555, 20.137], [3.186, 2.444, 17.996], [4.743, 3.832, 18.197], [3.433, 6.525, 19.686], [3.373, 7.748, 18.172], [10.221, 0.094, 23.395], [8.47, 4.192, 23.822], [4.968, 4.191, 23.829], [2.844, 3.185, 14.447], [8.472, 1.386, 23.77], [1.473, 9.446, 23.819], [5.011, 7.884, 20.167], [6.654, 2.877, 18.24], [2.825, 4.829, 18.911], [10.22, 9.122, 22.006], [8.469, 9.444, 23.821], [4.97, 6.634, 23.772], [3.222, 5.341, 23.398], [10.218, 1.344, 21.811], [3.222, 0.091, 23.398], [1.467, 6.636, 23.764], [8.488, 2.477, 20.136], [1.466, 1.387, 23.768], [10.157, 1.091, 19.578], [9.993, 6.467, 19.787], [8.982, 8.393, 16.09], [6.721, 0.092, 23.398], [3.223, 3.872, 22.007], [8.469, 2.756, 22.296], [10.314, 10.193, 18.075], [6.716, 3.873, 22.008], [3.222, 1.345, 21.816], [4.971, 9.443, 23.825], [1.447, 3.6, 18.066], [6.715, 6.595, 21.816], [8.209, 0.044, 19.261], [6.718, 9.123, 22.006], [10.491, 5.046, 18.476], [10.22, 6.594, 21.811], [8.469, 8.007, 22.295], [6.719, 5.341, 23.4], [3.162, 1.17, 19.651], [10.138, 2.493, 18.032], [1.466, 9.022, 18.471], [6.866, 8.179, 18.182], [4.898, 9.206, 18.195], [1.473, 4.194, 23.821], [3.222, 6.595, 21.814], [4.974, 1.386, 23.774], [8.259, 1.822, 14.312], [8.472, 6.633, 23.765], [1.208, 4.629, 14.292], [6.759, 6.822, 19.68], [10.222, 3.87, 22.006], [4.97, 8.005, 22.297], [1.472, 2.756, 22.294], [10.221, 5.342, 23.395], [10.034, 7.718, 18.283], [6.678, 1.34, 19.623], [2.361, 0.436, 14.499], [4.97, 2.755, 22.298], [6.719, 1.347, 21.814], [4.524, 9.314, 15.887], [4.103, 5.447, 11.494], [1.349, 6.734, 12.458], [4.704, 4.642, 16.467], [6.529, 3.709, 14.373], [0.08, 6.58, 16.4], [5.065, 0.055, 19.697], [2.488, 8.848, 14.883], [6.154, 0.122, 17.259], [9.846, 5.17, 14.82], [4.544, 4.666, 14.345], [3.092, 10.249, 18.151], [0.887, 8.571, 12.908], [1.417, 10.478, 19.999], [7.098, 7.04, 12.19], [10.086, 0.336, 13.221], [7.997, 5.016, 14.748], [6.305, 1.828, 12.402], [8.669, 9.105, 18.012], [1.442, 4.584, 16.317]]}, "structure_after_r2SCAN": {"cell_angstrom": [10.5, 10.5, 29.0], "elements": "O Si O Si O O O Si O O Si Si O O Si Si O Si O Si O O O O O O Si O O Si Si O Si O O O O O O O O O Si O Si Si Si Si O O O O O O O O Si Si O O O O Si Si O O Si O O O O Si O O Hf O Hf O O O O O O O Hf Hf O Hf O O O O O O O O O O O Hf O Hf O O O Hf Hf O Hf O Hf O O O O Hf O O O O O Hf Hf Hf O Hf O Hf O O O O O Hf Hf O Hf Hf Hf O Hf O Hf O O Ga Ga O O Y O Y O O Y O O O Y O Ga O Ga O", "tags": "10011010111001110001011000111001110010000001100101111000100010110011111012112111111111122212211122222221211122212221212122211111222121122221112211111111111111111111", "positions_angstrom": [[3.921, 1.224, 11.107], [8.084, 5.656, 6.599], [2.458, 1.23, 7.795], [9.518, 1.901, 13.497], [4.296, 6.215, 9.882], [4.621, 7.228, 5.504], [2.356, 2.941, 9.888], [8.967, 0.831, 7.183], [8.546, 8.7, 13.133], [7.87, 5.071, 16.52], [2.368, 1.689, 10.942], [7.81, 8.662, 6.8], [7.625, 8.585, 8.434], [8.381, 6.929, 10.535], [5.562, 10.462, 15.53], [6.225, 8.842, 9.225], [8.011, 5.58, 8.227], [2.859, 3.557, 5.766], [8.404, 7.239, 6.272], [9.859, 9.458, 12.447], [5.014, 1.647, 7.242], [1.807, 7.107, 10.732], [5.079, 6.196, 12.752], [6.356, 9.006, 6.168], [0.539, 3.223, 7.964], [4.599, 8.04, 7.967], [5.185, 2.298, 11.17], [9.18, 4.488, 10.247], [5.944, 8.389, 10.659], [5.016, 5.669, 5.918], [3.93, 6.607, 8.394], [9.658, 9.709, 10.848], [1.235, 7.373, 9.26], [5.461, 1.367, 14.705], [9.648, 1.973, 6.235], [4.716, 5.544, 7.496], [9.369, 2.878, 12.237], [10.43, 6.488, 8.951], [6.643, 5.344, 5.834], [5.637, 10.237, 8.757], [2.336, 6.854, 8.151], [2.965, 3.714, 7.377], [6.07, 1.26, 8.389], [7.964, 5.077, 12.63], [7.79, 8.491, 14.646], [10.417, 3.417, 6.445], [4.815, 8.59, 6.438], [1.874, 1.956, 13.96], [9.85, 0.458, 8.478], [1.317, 0.628, 10.349], [7.237, 6.979, 14.426], [1.803, 2.167, 12.351], [1.058, 8.631, 16.373], [3.967, 4.629, 5.171], [7.546, 1.38, 7.741], [0.984, 8.976, 9.043], [6.58, 2.223, 13.885], [3.644, 0.997, 6.653], [3.87, 9.921, 6.223], [9.304, 4.615, 6.214], [4.6, 3.726, 11.59], [1.226, 3.705, 5.462], [8.997, 5.922, 9.486], [9.247, 4.463, 11.858], [8.76, 9.914, 6.395], [3.258, 1.998, 5.406], [0.174, 10.212, 9.662], [6.623, 9.598, 14.636], [5.927, 2.176, 9.713], [0.108, 5.23, 12.335], [0.3, 2.494, 14.369], [2.073, 2.758, 8.33], [2.595, 5.388, 12.768], [2.921, 9.451, 21.834], [8.256, 4.107, 18.131], [8.197, 8.109, 20.102], [1.168, 8.337, 22.119], [1.182, 7.804, 19.869], [1.343, 6.777, 14.397], [4.978, 5.783, 19.155], [1.135, 2.83, 19.897], [7.913, 5.656, 19.395], [4.574, 2.858, 19.983], [2.903, 2.713, 17.862], [4.461, 4.116, 18.104], [3.143, 6.826, 19.515], [3.101, 7.994, 17.966], [9.919, 0.424, 23.222], [8.168, 4.521, 23.648], [4.667, 4.521, 23.655], [2.664, 3.265, 14.486], [8.17, 1.715, 23.597], [1.171, 9.775, 23.646], [4.717, 8.209, 19.978], [6.379, 3.172, 18.097], [2.555, 5.097, 18.815], [9.918, 9.451, 21.833], [8.167, 9.773, 23.648], [4.668, 6.964, 23.598], [2.92, 5.671, 23.224], [9.916, 1.674, 21.637], [2.921, 0.42, 23.225], [1.166, 6.965, 23.591], [8.201, 2.784, 19.977], [1.165, 1.717, 23.594], [9.848, 1.373, 19.406], [9.699, 6.774, 19.624], [8.706, 8.64, 15.939], [6.419, 0.422, 23.224], [2.921, 4.201, 21.833], [8.167, 3.086, 22.122], [9.999, 10.465, 17.896], [6.415, 4.202, 21.834], [2.92, 1.674, 21.642], [4.669, 9.772, 23.651], [1.173, 3.871, 17.984], [6.413, 6.925, 21.642], [7.921, 0.344, 19.113], [6.416, 9.453, 21.832], [10.217, 5.325, 18.346], [9.918, 6.923, 21.638], [8.167, 8.337, 22.122], [6.417, 5.67, 23.226], [2.877, 1.44, 19.485], [9.857, 2.772, 17.885], [1.156, 9.307, 18.277], [6.599, 8.435, 18.008], [4.61, 9.461, 18.03], [1.171, 4.523, 23.648], [2.92, 6.924, 21.64], [4.672, 1.715, 23.6], [8.114, 1.839, 14.298], [8.17, 6.962, 23.592], [1.067, 4.723, 14.262], [6.474, 7.115, 19.518], [9.92, 4.199, 21.833], [4.669, 8.334, 22.123], [1.17, 3.085, 22.12], [9.92, 5.671, 23.221], [9.726, 7.981, 18.105], [6.394, 1.642, 19.473], [2.214, 0.505, 14.417], [4.668, 3.084, 22.125], [6.417, 1.676, 21.64], [4.283, 9.47, 15.771], [3.952, 5.475, 11.475], [1.211, 6.795, 12.41], [4.484, 4.887, 16.36], [6.417, 3.782, 14.321], [-0.204, 6.763, 16.256], [4.782, 0.374, 19.493], [2.291, 8.919, 14.768], [5.944, 0.304, 17.066], [9.674, 5.208, 14.744], [4.407, 4.708, 14.275], [2.806, 10.506, 17.992], [0.708, 8.64, 12.788], [1.11, 10.785, 19.805], [6.954, 7.045, 12.098], [9.952, 0.409, 13.14], [7.832, 5.134, 14.638], [6.287, 1.904, 12.314], [8.362, 9.38, 17.827], [1.263, 4.86, 16.252]]}, "run_times": ["melt and quench of 2 cells with the learned potential PET-MAD, 64 runs (164 atoms): 1,965 to 5,488 s each on 4 vCPUs (AMD EPYC, Intel Xeon).", "r²SCAN relaxation, 127 runs (164 atoms): 103 to 983 s each on 16 vCPUs (AMD EPYC, Intel Xeon).", "HSE06 single point, 4 runs (164 atoms): 441 to 606 s each on 16 vCPUs (AMD EPYC)."]}